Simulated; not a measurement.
{"material": "ZrPd2", "space_group": "I4/mmm (139)", "method": "Plane-wave PAW DFT in our DFT code, on a perfect, fully ordered crystal, which may really be disordered, or stable only at another pressure or temperature. The main method, r²SCAN, relaxed it at 0 K within its space group, and searched its primitive cell for a lower electronic or magnetic state. Its Fermi surface is in r²SCAN, PBEsol, LAK (the meta-GGA of Lebeda, Aschebrock and Kümmel), HSE06 and r²SCAN with spin–orbit coupling, all from that structure and any moments, with no further search. Spin–orbit coupling is left out unless it's named. The interpolated bands were cut into sheets at a row of energies, for a thermal mean at 295 K, and Chambers's formula was summed over the electrons' semiclassical orbits on them, without magnetic breakdown. Except in any section on phonons, the scattering isn't calculated. Every state is assumed to have either the same mean free path λ or the same relaxation time, whose size then cancels from the weak-field Hall coefficient.", "definitions": "The Hall tensor R is that of E = (R B) × J, and is negative for electrons. Its mean is a third of its trace. The Hall density is 1/|eR|, from that mean, and counts the carriers only for a single round pocket. ρλ is the resistivity times an equal path, and its mean is that of the mean conductivity. The Hall mobility is the size of the mean R over the mean resistivity, so in an anisotropic metal it mixes directions. It's left out where the anisotropy is extreme, or puts it above the mobility for every choice of axes. The ballistic conductance is per area of the named plane. x lies along a, y in the plane of a and b, and z at right angles to both.", "tests": "Our tests, as shares of a Hall tensor's largest component (or of 0.5e-10 m³/C, if that is more), for assumed scattering: in the main method, finer meshes and sheets moved about 4,000 metals' tensors at 0 K by a median 0.3%, about one in 100 by over 10%, and the worst by 56%. Our own sum over the triangles stands in for the orbits where the usual sheets failed, where ρλ differs over tenfold between directions, or where the tensors at 0 and 295 K lie very far apart. In PBEsol, VASP with BoltzTraP2 repeated 131 cells of up to 8 atoms within a median 2.5% for equal paths and 5% for equal times, though a tenth were over about 20% off, and the worst 73%. The finer settings moved the mean transverse magnetoresistance at 100 T nm by a median 0.3% of itself and up to 20%, where it's over 0.001%. HSE06's k-mesh is twice as coarse as the others', and neither it nor the phonons' meshes were tested.", "lab_check": "Our Hall coefficients missed their lab check, which was fixed beforehand for equal paths. In 15 nonmagnetic compounds at room temperature, two of them silicides and none an aluminide, the main method's differed from the measured ones by a median 59%, with one sign wrong, and 5 of 14 elements' signs were wrong too. For equal times the compounds' differed by 57%, with no sign wrong. With the phonons' own scattering they differed by 39%, with no sign wrong, in the 14 that gave a value. Most of the measurements are of films or were read off figures, and three doubtful ones were left out. Other studies of three of our worst misses, which we looked for only afterwards, differ from those used by up to tenfold and lie nearer to ours, so these figures may overstate our errors up to twofold.", "series": ["The Pd–Zr system: Hall coefficients", "Crystals in I4/mmm with 2 Pd and 1 X in the primitive cell: Hall coefficients"], "doubts": ["Some of these results are doubtful; see the notes after them."], "with_the_phonons'_scattering": {"method": "The linearised Boltzmann equation was solved at 295 K, at each functional's own 0 K lattice and without spin–orbit coupling, with harmonic phonons and their couplings from density-functional perturbation theory. It leaves out thermal expansion, anharmonicity, defects and all other scattering. The mean free path is ρλ over the resistivity, averaged over three axes.", "by_method": {"r²SCAN": {"Hall_coefficient_1e-10_m3_C": {"field along a": -2.51, "field along c": 0.448, "mean": -1.52}, "resistivity_uohm_cm": {"along a": 13.2, "along c": 24.9, "mean": 15.7}, "mean_free_path_nm": 8.22, "Hall_mobility_cm2_V_s": 9.7, "cell_lengths_A": [3.444, 3.444, 8.686]}, "RPBE": {"Hall_coefficient_1e-10_m3_C": {"field along a": -2.47, "field along c": 0.36, "mean": -1.52}, "resistivity_uohm_cm": {"along a": 14.6, "along c": 26.0, "mean": 17.1}, "mean_free_path_nm": 7.59, "Hall_mobility_cm2_V_s": 8.9, "cell_lengths_A": [3.489, 3.489, 8.824]}}, "no_result": {"PBEsol": "Its harmonic phonons have imaginary modes, of up to 2.8i meV, beside which the scattering has no converged value."}, "the_resistivity's_lab_check": "This method missed its lab check. At room temperature the main method differed from the measured phonon-limited resistivities of 10 compounds by a factor of 1.6 on average (7 too low). Studies of one compound can differ by 70%. It differed from 16 less certain values, most of which include defects' resistance, by a factor of 1.9 on average (15 too low)."}, "Hall_coefficient_at_295_K_for_assumed_scattering_1e-10_m3_C": {"r²SCAN": {"equal_mean_free_paths": {"field along a": -1.21, "field along c": 2.67, "mean": 0.086}, "equal_relaxation_times": {"field along a": -4.59, "field along c": 0.613, "mean": -2.86}}, "PBEsol": {"equal_mean_free_paths": {"field along a": -0.419, "field along c": 2.14, "mean": 0.434}, "equal_relaxation_times": {"field along a": -2.25, "field along c": 0.456, "mean": -1.35}}, "LAK": {"equal_mean_free_paths": {"field along a": -1.96, "field along c": 3.19, "mean": -0.242}, "equal_relaxation_times": {"field along a": -6.66, "field along c": 0.668, "mean": -4.22}}, "HSE06": {"equal_mean_free_paths": {"field along a": -1.8, "field along c": 2.93, "mean": -0.22}, "equal_relaxation_times": {"field along a": -6.0, "field along c": 0.865, "mean": -3.71}}, "r²SCAN with spin–orbit coupling": {"equal_mean_free_paths": {"field along a": -1.18, "field along c": 2.64, "mean": 0.095}, "equal_relaxation_times": {"field along a": -4.31, "field along c": 0.619, "mean": -2.67}}}, "its_mean_for_equal_paths": {"sign": "The methods disagree on its sign.", "range_across_methods_1e-10_m3_C": 0.676, "as_percent_of_their_mean_size": 310.0, "equal_times_give_the_opposite_sign_in": ["r²SCAN", "PBEsol", "r²SCAN with spin–orbit coupling"]}, "by_band_in_r²SCAN_for_equal_paths": {"about": "The bands near the Fermi level, upwards in energy, but for those with next to no part. Two that a screw axis sticks together on a face of the zone count as one.", "bands": [{"percent_of_the_conductivity": 44.9, "part_of_the_mean_Hall_coefficient_1e-10_m3_C": 3.03}, {"percent_of_the_conductivity": 55.1, "part_of_the_mean_Hall_coefficient_1e-10_m3_C": -2.94}]}, "magnetoresistance": {"about": "The rise of the resistivity in a field, in % and to no finer than 0.001, for equal paths. It depends only on the field times the path. A mean is over fields and currents along x, y and z. These values have no lab check. In r²SCAN, PBEsol and LAK the program warned that the magnetoresistance hadn't converged for some directions of the field.", "transverse_mean": {"r²SCAN": {"100 T nm": 1.1, "1000 T nm": 34.0}, "PBEsol": {"100 T nm": 0.98, "1000 T nm": 33.0}, "LAK": {"100 T nm": 1.1, "1000 T nm": 37.0}, "HSE06": {"100 T nm": 1.1, "1000 T nm": 35.0}, "r²SCAN with spin–orbit coupling": {"100 T nm": 1.0, "1000 T nm": 34.0}}, "longitudinal_mean": {"r²SCAN": {"100 T nm": 0.41, "1000 T nm": 17.0}, "PBEsol": {"100 T nm": 0.39, "1000 T nm": 16.0}, "LAK": {"100 T nm": 0.44, "1000 T nm": 18.0}, "HSE06": {"100 T nm": 0.41, "1000 T nm": 17.0}, "r²SCAN with spin–orbit coupling": {"100 T nm": 0.38, "1000 T nm": 16.0}}, "in_r²SCAN_at_100_T_nm": {"field along x": {"current along x": 0.36, "current along y": 1.1, "current along z": 1.0}, "field along y": {"current along x": 1.1, "current along y": 0.36, "current along z": 1.0}, "field along z": {"current along x": 1.1, "current along y": 1.1, "current along z": 0.48}}}, "Fermi_surface": {"r²SCAN": {"rho_lambda_1e-16_ohm_m2": {"along a": 10.4, "along c": 22.2, "mean": 12.7}, "mean_speed_1e5_m_s": 5.23, "ballistic_conductance_1e15_S_m2": {"(001)": 0.442, "(100)": 0.672, "(110)": 0.67, "(101)": 0.639, "(111)": 0.656}}, "PBEsol": {"rho_lambda_1e-16_ohm_m2": {"along a": 9.81, "along c": 22.3, "mean": 12.1}, "mean_speed_1e5_m_s": 5.01, "ballistic_conductance_1e15_S_m2": {"(001)": 0.45, "(100)": 0.713, "(110)": 0.707, "(101)": 0.677, "(111)": 0.691}}, "LAK": {"rho_lambda_1e-16_ohm_m2": {"along a": 11.4, "along c": 22.4, "mean": 13.6}, "mean_speed_1e5_m_s": 5.16, "ballistic_conductance_1e15_S_m2": {"(001)": 0.425, "(100)": 0.621, "(110)": 0.617, "(101)": 0.592, "(111)": 0.604}}, "HSE06": {"rho_lambda_1e-16_ohm_m2": {"along a": 10.8, "along c": 22.9, "mean": 13.1}, "mean_speed_1e5_m_s": 6.08, "ballistic_conductance_1e15_S_m2": {"(001)": 0.429, "(100)": 0.649, "(110)": 0.649, "(101)": 0.618, "(111)": 0.635}}, "r²SCAN with spin–orbit coupling": {"rho_lambda_1e-16_ohm_m2": {"along a": 10.4, "along c": 22.5, "mean": 12.7}, "mean_speed_1e5_m_s": 5.18, "ballistic_conductance_1e15_S_m2": {"(001)": 0.439, "(100)": 0.673, "(110)": 0.671, "(101)": 0.64, "(111)": 0.656}}}, "at_0_K": {"Hall_coefficient_1e-10_m3_C": {"r²SCAN": {"equal_mean_free_paths": {"field along a": -1.38, "field along c": 2.81, "mean": 0.015}, "equal_relaxation_times": {"field along a": -4.4, "field along c": 0.659, "mean": -2.71}}}, "largest_change_of_a_component_with_finer_meshes_and_sheets_in_r²SCAN": {"equal_mean_free_paths": {"1e-10_m3_C": 0.003, "percent_of_the_largest_component": 0.1}, "equal_relaxation_times": {"1e-10_m3_C": 0.001, "percent_of_the_largest_component": 0.0}}}, "copper_calculated_likewise": {"Hall_coefficient_at_295_K_1e-10_m3_C": {"with_the_phonons'_scattering": {"r²SCAN": -0.399, "PBEsol": -0.389, "RPBE": -0.477}, "equal_mean_free_paths": {"r²SCAN": -0.357, "PBEsol": -0.358, "LAK": -0.35, "HSE06": -0.375}, "equal_relaxation_times": {"r²SCAN": -0.452, "PBEsol": -0.453, "LAK": -0.444, "HSE06": -0.472}}, "transverse_magnetoresistance_at_100_T_nm_percent": {"r²SCAN": 0.027, "PBEsol": 0.027, "LAK": 0.027, "HSE06": 0.028}}, "structure_in_r²SCAN": {"conventional_cell": {"lengths_A": [3.4436, 3.4436, 8.6863], "angles_deg": [90.0, 90.0, 90.0]}, "primitive_vectors_A": [[-1.7218, 1.7218, 4.3431], [1.7218, -1.7218, 4.3431], [1.7218, 1.7218, -4.3431]], "fractional_sites": [["Zr", 0.0, 0.0, 0.0], ["Pd", 0.3376, 0.3376, 0.0], ["Pd", 0.6624, 0.6624, 0.0]]}, "notes_on_the_results": {"doubts": ["Its lattice has imaginary harmonic phonons at 295 K in PBEsol, of up to 2.8i meV. Whether the real crystal keeps this structure wasn't calculated.", "The mean Hall coefficient's sign depends on the scattering: r²SCAN's for equal paths is the opposite of that for equal times and the phonons' own scattering in r²SCAN and RPBE, and so may be wrong.", "In r²SCAN its bands' parts of the mean Hall coefficient for equal paths nearly cancel, so unequal scattering could change even its sign.", "In r²SCAN its ρλ differs 2.1-fold between directions, so a polycrystal's Hall coefficient can lie far from this mean."]}, "run_times": ["r²SCAN relaxation of the crystal, with a search for lower electronic states, in our DFT code (3 atoms): 259 s on 32 vCPUs (AMD EPYC).", "r²SCAN Fermi sheets at 295 K, with their orbits in a magnetic field, in our DFT code (3 atoms): 235 s on 16 vCPUs (AMD EPYC).", "r²SCAN Fermi sheets at 0 K, with their orbits in a magnetic field, in our DFT code, 2 runs (3 atoms): 52 to 243 s each on 16 vCPUs (Intel Xeon).", "PBEsol Fermi sheets at 295 K, with their orbits in a magnetic field, in our DFT code (3 atoms): 124 s on 16 vCPUs (Intel Xeon).", "LAK Fermi sheets at 295 K, with their orbits in a magnetic field, in our DFT code (3 atoms): 79 s on 16 vCPUs (AMD EPYC 9R45).", "HSE06 Fermi sheets at 295 K, with their orbits in a magnetic field, in our DFT code (3 atoms): 107 s on 16 vCPUs (AMD EPYC).", "r²SCAN with spin–orbit coupling Fermi sheets at 295 K, with their orbits in a magnetic field, in our DFT code (3 atoms): 90 s on 16 vCPUs (Intel Xeon).", "r²SCAN phonons and their Hall coefficient, in our DFT code (3 atoms): 1,082 s on 32 vCPUs (AMD EPYC).", "PBEsol relaxation of the crystal, with a search for lower electronic states, in our DFT code (3 atoms): 253 s on 32 vCPUs (AMD EPYC 9755).", "PBEsol phonons and their Hall coefficient, in our DFT code (3 atoms): 2,089 s on 32 vCPUs (AMD EPYC 9755).", "RPBE relaxation of the crystal, with a search for lower electronic states, in our DFT code (3 atoms): 220 s on 32 vCPUs (AMD EPYC 9755).", "RPBE phonons and their Hall coefficient, in our DFT code (3 atoms): 1,576 s on 32 vCPUs (AMD EPYC)."]}